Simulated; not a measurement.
{"formula": "LaAgP4O12", "space_group": "P2_1/c", "property": "Bader charges", "method": {"name": "r²SCAN, with Bader's analysis of the density", "program": "our DFT code", "known_error": "In our tests on over 100 crystals, our DFT code's and VASP's mean charges of an element differed by 0.01 e in the median, and by about 0.3 e at most, in perchlorates, where our DFT code's match a calculation with all the electrons."}, "notes": ["Sites are numbered by element in the order of the structure's list, and are given only where an element's atoms differ by 0.05 e or more.", "A Bader charge is not an oxidation state: in a salt it's usually smaller, and in an alloy it also counts how the atoms share the space.", "Our own script averages the atoms' charges, and gives any maximum of the density on a bond between two like atoms of a non-metal or metalloid to those atoms.", "The remaining notes are on the crystal's structure and ground state.", "r²SCAN puts Cu's and Ag's filled d levels too high, so such a compound's gap is typically 0.8 to 1.5 eV too narrow, and can close."], "values": {"mean_charges_e": {"Ag": 0.76, "La": 2.38, "P": 3.88, "O": -1.55}, "charges_of_unlike_sites_e": {"O1": -1.61, "O2": -1.52, "O3": -1.61, "O4": -1.53, "O5": -1.53, "O6": -1.54, "O7": -1.61, "O8": -1.53, "O9": -1.53, "O10": -1.6, "O11": -1.54, "O12": -1.53}, "mean_basin_volumes_Å3": {"Ag": 20.0, "La": 18.1, "P": 2.8, "O": 15.7}}, "structure": {"cell": {"a": 7.307, "b": 13.232, "c": 12.416, "beta": 125.55}, "sites": [["Ag", "4e", 0.0675, 0.2241, 0.068], ["La", "4e", 0.4619, 0.2155, 0.9758], ["P", "4e", 0.0074, 0.5977, 0.2554], ["P", "4e", 0.119, 0.6139, 0.7367], ["P", "4e", 0.338, 0.6273, 0.1937], ["P", "4e", 0.4278, 0.0875, 0.696], ["O", "4e", 0.0808, 0.5146, 0.7931], ["O", "4e", 0.0869, 0.1411, 0.8962], ["O", "4e", 0.0964, 0.6202, 0.1671], ["O", "4e", 0.1919, 0.6017, 0.4], ["O", "4e", 0.1934, 0.1639, 0.2937], ["O", "4e", 0.2133, 0.6906, 0.8438], ["O", "4e", 0.3037, 0.579, 0.714], ["O", "4e", 0.3183, 0.7102, 0.1058], ["O", "4e", 0.3454, 0.1582, 0.5828], ["O", "4e", 0.3521, 0.5235, 0.1329], ["O", "4e", 0.3592, 0.1063, 0.7861], ["O", "4e", 0.4811, 0.1324, 0.1618]], "relaxed_in": "r²SCAN", "starting_structure": "a measured one from the Crystallography Open Database"}, "ground_state": {"method": "r²SCAN", "program": "our DFT code", "energy_above_hull_meV_per_atom": 0, "magnetic_order": "none"}, "notes_on_the_results": {"notes": ["The basins leave out 3% of the cell, where the density is under 0.001 electrons per bohr³."]}, "run_times": {"this_property": ["Our DFT code, r²SCAN single point with Bader charges (72 atoms, 40 k-points): 73 s on 16 vCPUs (AMD EPYC)."]}}